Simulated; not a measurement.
{"formula": "Ba2AuAs", "space_group": "Fm-3m", "property": "Mössbauer parameters", "of": {"nucleus": "197Au"}, "method": {"name": "r²SCAN+rVV10", "program": "dft", "known_error": "In our tests on ten salts, and no alloy, its splittings missed the measured ones by 0.4 mm/s on average, and by as much where they were small."}, "notes": ["The parameters are for atoms at rest. They are calculated with harder PAW data than usual. Velocities are for the γ ray of 77.3 keV.", "The line was fitted to shifts from −1.47 to +2.45 mm/s, so one outside that range may be further off.", "The values leave out spin–orbit coupling."], "caution": "The crystal's structure or ground state is in some doubt; see the notes after the results.", "structure": {"cell": {"a": 7.918}, "sites": [["Ba", "8c", 0.25, 0.25, 0.25], ["Au", "4a", 0, 0, 0], ["As", "4b", 0.5, 0.5, 0.5]], "relaxed_in": "r²SCAN+rVV10", "starting_structure": "a calculated one from the Open Quantum Materials Database"}, "values": {"sites": {"Au": {"isomer_shift_mm_per_s": null, "quadrupole_splitting_mm_per_s": 0}}}, "ground_state": {"method": "r²SCAN+rVV10", "program": "dft", "energy_above_hull_meV_per_atom": 16, "magnetic_order": "none"}, "notes_on_the_results": {"notes": ["At Au the isomer shift comes out as +8.71 mm/s.", "By Löwdin's projections, Au's d orbitals hold 9.75 electrons. These counts move charge from anions to cations, so they compare only between sites with like neighbours, and to about 0.03 electron.", "The isomer shift is against a source in Pt, from the density at the nucleus by a straight line that is fitted to the measured shifts of 12 sites. It misses those by nearly a fifth of their range, so the shift isn't given as a value.", "The remaining notes are on the crystal's structure and ground state.", "At its size, the gap in r²SCAN+rVV10 is typically 20 to 40% too narrow, by our tests, and can be under half the real one."]}, "run_times": {"this_property": ["r²SCAN+rVV10 single point with electric field gradients (4 atoms, 7×7×7 k-mesh, 800 eV cutoff): 22 s on 4 vCPUs (AMD EPYC).", "r²SCAN+rVV10 single point (4 atoms, 7×7×7 k-mesh): 7 s on 4 vCPUs (AMD EPYC).", "Together these used 1.9 vCPU-minutes."]}}